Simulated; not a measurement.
{"film": "amorphous In–Ga–Zn oxide (In:Ga:Zn = 5:1:6)", "defect": "one added H", "series": "Added H atoms in amorphous In–Ga–Zn oxide (In:Ga:Zn = 5:1:6), from site to site", "method": "Plane-wave PAW DFT in our DFT code, at the one k-point (¼, ¼, ¼) and at the film's own fixed lattice. r²SCAN found the structures, with the middle of a smooth cutoff at 330 eV in the searches and then at 540 eV. HSE06, DD-PBE0 and HISS are single points at those structures, at 510 eV. DD-PBE0 has 1/ε∞ = 0.256 of exact exchange, by the film's calculated ε∞, and HISS is a double range-separated hybrid. An even number of electrons was relaxed without spin, and then tested for a lower magnetic state in r²SCAN, but in the hybrids only at saddles with a narrow gap. \"HSE06, relaxed\" is no single point, but has each structure converged again in HSE06. At each charge DFT relaxed starting structures about the site, and for a full shell that stayed there a learned potential proposed more. The lowest form at the site was taken, which needn't be the lowest in the cell. Where hops were searched, it then settled, step by step, into any lower minimum that it reaches with its electrons kept, either over less than 0.2 eV or, if that minimum is no hop away, by a way no higher than its lowest hop. Values are for the settled form unless they say otherwise. H was searched throughout one sphere, of radius 3.5 Å about an O, so its forms lie at different places. At +1 it's a hydroxyl. At −1 it was searched as H⁻ on metal, and separately as a hydroxyl beside two electrons that metals trap within 4.2 Å of the H, and a level takes the lower of those in each method unless it says otherwise. That second search mostly began by drawing two metals together as the O between them made way. It had no learned potential, hops or settling, so how fast its form arises is unknown, and charge 0 wasn't started from it. A hop moves an O or H by over 1.5 Å to another site, or changes what an H is bonded to. It keeps any trapped electrons at every minimum and saddle on its way, and in r²SCAN has a barrier back of at least 0.15 eV. Its barrier is r²SCAN's highest saddle over the start, with no zero-point energy or correction for images. Where it has several, those within 0.1 eV of that one were tested too, and some lower ones, as where its prefactor is large. Its rate adds the waiting time over any of them that lengthens the wait by a quarter or more in some method. An untested one may still be the slowest. A rate is along that one way, and counts no time in any minimum but the start. A hop's end may fall further. A single hop may be undone, so these aren't the activation energies of diffusion. Climbing-image nudged elastic bands (NEBs) ran towards the likeliest neighbouring minima. A saddle was sought at each hump, and any that converged was relaxed down both sides, until saddles, or NEBs with no hump, joined the two ends, or a few rounds had run. The lowest hops found are given, with each sort of end in turn. Rates are from harmonic transition-state theory with quantum modes and no thermal expansion, times Skodje and Truhlar's tunnelling factor for a parabolic barrier. A prefactor is one saddle's rate divided by exp(−barrier/kT), so it includes the zero-point energy, which the barrier leaves out. Every method's rate has r²SCAN's prefactor, in which any other mode within 15 cm⁻¹ of zero counts as 15. The modes are the whole cell's, at the lower cutoff. Structures and charges are r²SCAN's. In, Ga and Zn count as bonded to O within 2.65, 2.35 and 2.5 Å, and to H within 2.45, 2.2 and 2.25. A bond to O is broken or made if it passes that by 0.15 Å on both sides. Coordinates are in Å from the O, the vacant site, the H or the middle of two H.", "film's_making": "The film is modelled by 7 cubic, periodic and stoichiometric cells of 162 atoms, with no surface and no hydrogen of their own. A learned potential cooled each from a melt, at 10 K/ps from 1,900 to 700 K, at no pressure. 1 more of this film's cells was dropped for beginning to crystallise. r²SCAN relaxed the cells to zero pressure, though a cube keeps a shear stress of about 1 GPa, and aged them: it put a vacancy (neutral, and +2) or a proton at each O, or a hydride beside each metal atom, relaxed, undid that and relaxed again, and kept any form that was over 0.04 eV lower with no O–O or metal–metal bond. A wider search can still find lower ones. A sputtered or ALD film isn't made so, and its structure may differ.", "known_errors": "At 34 sites r²SCAN's search was repeated with twice the effort and another seed. Of their 50 lowest barriers, 37 stayed within 0.05 eV. The rest moved by a median of 24%, and three several-fold, mostly as the defect began in another form. At the full cutoff and with opposite finite differences, 12 hops' r²SCAN prefactors moved by 0.08 of a decade (root mean square; 20%), but the harmonic approximation itself wasn't tested. Converged again in cells eight times as large, in r²SCAN at the lower cutoff, 61 barriers moved by 0.10 eV (root mean square; 12% of their mean), and most where the defect rearranges the film widely. Nine more had saddles whose filled level lay over r²SCAN's conduction edge or within 0.3 eV of it, and at least four of those ionised. Even with their electrons kept at the defect, the nine fell by 25% on average (17% in HSE06 at those structures), and two by over 75%. At the same structures, 31 r²SCAN barriers differed in VASP by 0.05 eV (root mean square; 6%). Against the RPA at the same structures, 36 barriers of defects with H were on average 12% lower in r²SCAN, and 7 to 8% in HSE06 and DD-PBE0, while HISS's scattered by 12%. For 24 of bare vacancies, the root mean square difference was 5% in HSE06 and DD-PBE0, 10% in r²SCAN and 14% in HISS. ", "lab_check": "We found no measurement of single hops in a film, or of H⁻'s, so only H⁺'s long-range diffusion was tested. For H⁺ in crystalline In₂O₃, HSE06's diffusivity at 450 °C was 6 times the measured one, within our bar of 30 times, but its activation energy was 44% (0.21 eV) too high, which misses our bar of 25%. In amorphous InGaZnO₄, HSE06's diffusivity (a geometric mean of eight cells) was off from four measured ones by a factor of 12 (from the logarithms' root mean square), within the bar of 30, being about 12 times too low at 100 °C and 19 times too high at 400. Its activation energy was 54% (0.44 eV) over the slope through those four, which misses the bar of 25%, and the other methods' were 46 to 68% over. The search was widened after the first comparison, in which HSE06 had a factor of 14 and 61%. The four are from one study, by way of a later paper's figure, of films rich in H whose ratio we took to be 1:1:1, and don't lie on one line: deuterium's slope up to 200 °C is 0.89 eV, and H's from 300 °C is 1.29. In crystalline ZnO, where we set no bar as measured slopes disagree, HSE06's diffusivity at 300 °C was about 85 times two measured ones, which traps may lower. Models of films' anneals and transistors' drift that were built on like calculations have missed their tests against measurements.", "cell": {"atoms": "In30 Ga6 Zn36 O90", "side_Å": 12.75, "film's_density_g/cm³": 6.14}, "site": "cell 4, site 100, an O that was chosen at random, apart from its cell's others", "charges": [{"charge": "+1", "start": {"hydrogen_is": "a hydroxyl", "hydrogen": [{"nearest_O_Å": 0.971, "next_O_Å": 2.18, "between_those_O_Å": 2.77, "nearest_O's_metals": "Zn at 2.05 Å (4 O), In at 2.10 Å (6 O), In at 2.54 Å (6 O)", "Bader_charge_e": 0.57}]}, "search": "18 relaxations at neighbouring places, 38 NEBs and 44 saddles", "hops": [{"hop": "the proton moves to another O", "saddles_on_the_way": 1, "H_moves_Å": [1.13], "film's_change": {"furthest_move": "Zn by 0.40 Å"}, "saddle": {"its_unstable_mode_moves_most": "H", "hydrogen": [{"nearest_O_Å": 1.232, "next_O_Å": 1.24, "between_those_O_Å": 2.41, "nearest_O's_metals": "Zn at 2.20 Å (4 O), In at 2.21 Å (6 O), In at 2.38 Å (5 O), In at 2.38 Å (6 O)", "Bader_charge_e": 0.6}], "atoms_within_3.5_Å_of_the_moving_H_xyz": "H 0.00 0.00 0.00; O -0.89 0.71 -0.46; O 0.48 -0.89 0.71; Zn -1.29 -0.30 1.44; O 1.26 -0.83 -2.25; In 0.19 1.15 -2.53; In 0.60 -2.61 -0.95; In -2.43 -0.51 -1.46; O -1.51 -2.36 -0.68; O 0.65 2.59 1.13; Zn 2.81 -0.78 -0.86; In 1.89 -0.75 2.26; Ga 2.24 2.07 0.28; O 3.05 0.44 0.63; In -0.93 3.07 -0.10; O 1.94 2.18 -1.59; O -1.30 0.77 3.04; O -1.24 -0.28 -3.22", "imaginary_wavenumber_cm⁻¹": 1088}, "end": {"hydrogen_is": "a hydroxyl", "hydrogen": [{"nearest_O_Å": 0.994, "next_O_Å": 1.75, "between_those_O_Å": 2.67, "nearest_O's_metals": "In at 2.22 Å (6 O), In at 2.36 Å (6 O), In at 2.38 Å (5 O), Zn at 2.45 Å (4 O)", "Bader_charge_e": 0.6}]}, "end_over_the_start_eV": {"r²SCAN": 0.2, "HSE06": 0.19, "DD-PBE0": 0.19, "HISS": 0.17, "HSE06, relaxed": 0.19}, "barrier_eV": {"r²SCAN": 0.4, "HSE06": 0.42, "DD-PBE0": 0.43, "HISS": 0.49, "HSE06, relaxed": 0.42}, "barrier's_range_across_methods": {"eV": 0.09, "percent_of_their_mean": 21}, "repeats": [{"method": "Exact exchange with RPA correlation in our DFT code, on r²SCAN's orbitals, with a screening cutoff of 200 eV and at the same k-point and structures. The program warns of so coarse a mesh, but in one InGaZnO₄ cell a 2×2×2 one moved a level and two barriers by under 0.01 eV (about 1% of a barrier).", "barrier_eV": 0.48}], "zero-point_change_eV": -0.14, "rates": {"100 °C": {"prefactor_THz": 1200.0, "log10_of_the_rate_per_second": {"r²SCAN": 9.7, "HSE06": 9.4, "DD-PBE0": 9.3, "HISS": 8.4, "HSE06, relaxed": 9.4}, "range_in_decades": 1.2, "H's_rate_over_D's": 4.3}, "250 °C": {"prefactor_THz": 320.0, "log10_of_the_rate_per_second": {"r²SCAN": 10.7, "HSE06": 10.5, "DD-PBE0": 10.4, "HISS": 9.8, "HSE06, relaxed": 10.5}, "range_in_decades": 0.9, "H's_rate_over_D's": 3.0}, "400 °C": {"prefactor_THz": 170.0, "log10_of_the_rate_per_second": {"r²SCAN": 11.2, "HSE06": 11.1, "DD-PBE0": 11.0, "HISS": 10.5, "HSE06, relaxed": 11.1}, "range_in_decades": 0.7, "H's_rate_over_D's": 2.4}}}, {"hop": "the proton moves to another O", "saddles_on_the_way": 2, "at_the_highest": "H turns on its O", "H_moves_Å": [2.71], "film's_change": {"furthest_move": "Zn by 0.94 Å", "move_over_0.5_Å": "1 Zn", "bonds_broken": "1 Zn–O", "bonds_made": "1 Zn–O"}, "saddle": {"its_unstable_mode_moves_most": "H", "hydrogen": [{"nearest_O_Å": 0.975, "next_O_Å": 1.89, "between_those_O_Å": 2.72, "nearest_O's_metals": "Zn at 2.02 Å (4 O), In at 2.06 Å (6 O)", "Bader_charge_e": 0.58}], "atoms_within_3.5_Å_of_the_moving_H_xyz": "H 0.00 0.00 0.00; O -0.50 0.81 0.21; O 1.34 -0.65 -1.15; In -0.57 -0.82 -2.06; In 0.83 1.37 1.69; O -0.77 -2.32 -0.53; O 1.05 -1.13 1.99; Zn 1.05 -2.30 0.37; Zn 1.56 1.21 -1.67; Zn -2.32 -1.39 0.26; Zn -2.26 1.78 0.36; O 1.86 2.39 -0.16; O -2.61 -0.38 -1.60; O 0.05 1.08 -3.11; O -3.11 0.15 1.26; O -0.55 0.71 3.25; Ga -0.38 -1.17 3.16", "imaginary_wavenumber_cm⁻¹": 377}, "end": {"hydrogen_is": "a hydroxyl", "hydrogen": [{"nearest_O_Å": 0.998, "next_O_Å": 1.74, "between_those_O_Å": 2.71, "nearest_O's_metals": "Zn at 2.09 Å (5 O), In at 2.24 Å (6 O), In at 2.30 Å (6 O)", "Bader_charge_e": 0.6}]}, "end_over_the_start_eV": {"r²SCAN": 0.16, "HSE06": 0.16, "DD-PBE0": 0.16, "HISS": 0.13, "HSE06, relaxed": 0.16}, "barrier_eV": {"r²SCAN": 0.43, "HSE06": 0.39, "DD-PBE0": 0.39, "HISS": 0.38, "HSE06, relaxed": 0.39}, "barrier's_range_across_methods": {"eV": 0.05, "percent_of_their_mean": 14}, "zero-point_change_eV": -0.02, "rates": {"100 °C": {"prefactor_THz": 15.0, "log10_of_the_rate_per_second": {"r²SCAN": 7.3, "HSE06": 7.9, "DD-PBE0": 7.9, "HISS": 8.1, "HSE06, relaxed": 7.9}, "range_in_decades": 0.7, "H's_rate_over_D's": 1.5}, "250 °C": {"prefactor_THz": 14.0, "log10_of_the_rate_per_second": {"r²SCAN": 9.0, "HSE06": 9.4, "DD-PBE0": 9.4, "HISS": 9.5, "HSE06, relaxed": 9.4}, "range_in_decades": 0.5, "H's_rate_over_D's": 1.4}, "400 °C": {"prefactor_THz": 13.0, "log10_of_the_rate_per_second": {"r²SCAN": 9.9, "HSE06": 10.2, "DD-PBE0": 10.2, "HISS": 10.3, "HSE06, relaxed": 10.2}, "range_in_decades": 0.4, "H's_rate_over_D's": 1.4}}}, {"hop": "the proton moves to another O", "saddles_on_the_way": 1, "H_moves_Å": [2.81], "film's_change": {"furthest_move": "Zn by 0.39 Å", "bonds_broken": "1 Zn–O"}, "saddle": {"its_unstable_mode_moves_most": "H", "hydrogen": [{"nearest_O_Å": 1.201, "next_O_Å": 1.23, "between_those_O_Å": 2.41, "nearest_O's_metals": "Zn at 1.97 Å (4 O), Zn at 2.06 Å (4 O), In at 2.18 Å (6 O), Zn at 2.42 Å (5 O)", "Bader_charge_e": 0.59}], "atoms_within_3.5_Å_of_the_moving_H_xyz": "H 0.00 0.00 0.00; O 0.80 -0.50 -0.74; O -0.99 0.55 0.49; In -1.14 -0.77 -1.70; Zn 1.05 1.32 -1.45; In 0.25 1.32 1.93; Zn 0.50 -2.38 0.75; O -1.25 -2.35 -0.26; O 0.55 -1.23 2.35; O 1.30 2.41 0.12; O -0.45 1.08 -2.82; Zn 2.76 -1.12 -0.76; Zn -2.72 -1.38 0.64; Zn -2.63 1.71 0.64; O -3.16 -0.36 -1.28; O 2.23 1.02 2.46", "imaginary_wavenumber_cm⁻¹": 875}, "end": {"hydrogen_is": "a hydroxyl", "hydrogen": [{"nearest_O_Å": 0.969, "next_O_Å": 2.21, "between_those_O_Å": 2.74, "nearest_O's_metals": "Zn at 2.01 Å (4 O), Zn at 2.04 Å (4 O), In at 2.24 Å (6 O)", "Bader_charge_e": 0.54}]}, "end_over_the_start_eV": {"r²SCAN": 0.17, "HSE06": 0.16, "DD-PBE0": 0.16, "HISS": 0.14, "HSE06, relaxed": 0.15}, "barrier_eV": {"r²SCAN": 0.52, "HSE06": 0.5, "DD-PBE0": 0.51, "HISS": 0.56, "HSE06, relaxed": 0.5}, "barrier's_range_across_methods": {"eV": 0.06, "percent_of_their_mean": 11}, "zero-point_change_eV": -0.13, "rates": {"100 °C": {"prefactor_THz": 430.0, "log10_of_the_rate_per_second": {"r²SCAN": 7.6, "HSE06": 7.9, "DD-PBE0": 7.8, "HISS": 7.1, "HSE06, relaxed": 7.9}, "range_in_decades": 0.8, "H's_rate_over_D's": 3.6}, "250 °C": {"prefactor_THz": 140.0, "log10_of_the_rate_per_second": {"r²SCAN": 9.1, "HSE06": 9.3, "DD-PBE0": 9.3, "HISS": 8.8, "HSE06, relaxed": 9.4}, "range_in_decades": 0.6, "H's_rate_over_D's": 2.7}, "400 °C": {"prefactor_THz": 80.0, "log10_of_the_rate_per_second": {"r²SCAN": 10.0, "HSE06": 10.2, "DD-PBE0": 10.1, "HISS": 9.7, "HSE06, relaxed": 10.2}, "range_in_decades": 0.4, "H's_rate_over_D's": 2.2}}}]}, {"charge": "−1", "start": {"hydrogen_is": "H on metal", "hydrogen": [{"nearest_O_Å": 2.562, "its_metals": "In at 1.85 Å (4 O), Zn at 1.91 Å (4 O)", "Bader_charge_e": -0.45}]}, "search": "22 relaxations at neighbouring places, 15 NEBs and 21 saddles", "ionising": "It can give electrons to the conduction band, as it becomes a hydroxyl. In r²SCAN the lowest such way found has its top 0.79 eV over the start. That is only an upper bound, and has no rate, since the band lies well over its true edge at this k-point.", "hops": [{"hop": "H moves among the metals", "saddles_on_the_way": 1, "H_moves_Å": [3.2], "film's_change": {"furthest_move": "O by 0.96 Å", "move_over_0.5_Å": "1 O and 1 In", "bonds_broken": "1 Zn–O", "bonds_made": "2 In–O"}, "saddle": {"its_unstable_mode_moves_most": "H", "hydrogen": [{"nearest_O_Å": 2.463, "its_metals": "Zn at 1.75 Å (4 O), Zn at 2.09 Å (5 O)", "Bader_charge_e": -0.45}], "atoms_within_3.5_Å_of_the_moving_H_xyz": "H 0.00 0.00 0.00; Zn -1.39 0.74 -0.76; Zn 1.88 -0.74 0.55; O 2.22 0.93 -0.51; O -2.33 -0.91 -0.07; O 0.76 -1.72 1.92; In -1.21 -2.13 1.27; O -0.83 2.73 -0.69; O -0.52 1.04 -2.72; In 1.06 2.24 -1.69; Zn 0.94 -2.71 -1.33; O -0.96 -3.00 -0.81; Zn 0.39 -0.28 3.23; O 1.10 -1.50 -2.78; O 2.14 0.63 2.51; O -1.63 -0.74 2.95", "imaginary_wavenumber_cm⁻¹": 51}, "end": {"hydrogen_is": "H on metal", "hydrogen": [{"nearest_O_Å": 2.525, "its_metals": "Zn at 1.70 Å (4 O), Zn at 1.75 Å (4 O)", "Bader_charge_e": -0.44}]}, "end_over_the_start_eV": {"r²SCAN": 0.27, "HSE06": 0.33, "DD-PBE0": 0.33, "HISS": 0.31, "HSE06, relaxed": 0.34}, "barrier_eV": {"r²SCAN": 0.58, "HSE06": 0.66, "DD-PBE0": 0.66, "HISS": 0.71, "HSE06, relaxed": 0.67}, "barrier's_range_across_methods": {"eV": 0.13, "percent_of_their_mean": 19}, "repeats": [{"method": "Exact exchange with RPA correlation in our DFT code, on r²SCAN's orbitals, with a screening cutoff of 200 eV and at the same k-point and structures. The program warns of so coarse a mesh, but in one InGaZnO₄ cell a 2×2×2 one moved a level and two barriers by under 0.01 eV (about 1% of a barrier).", "barrier_eV": 0.76}], "zero-point_change_eV": -0.03, "rates": {"100 °C": {"prefactor_THz": 8.7, "log10_of_the_rate_per_second": {"HSE06": 4.0, "DD-PBE0": 4.0, "HISS": 3.4, "HSE06, relaxed": 3.9}, "range_in_decades": 0.6, "H's_rate_over_D's": 1.3}, "250 °C": {"prefactor_THz": 7.4, "log10_of_the_rate_per_second": {"HSE06": 6.5, "DD-PBE0": 6.5, "HISS": 6.1, "HSE06, relaxed": 6.4}, "range_in_decades": 0.5, "H's_rate_over_D's": 1.2}, "400 °C": {"prefactor_THz": 6.8, "log10_of_the_rate_per_second": {"HSE06": 7.9, "DD-PBE0": 7.9, "HISS": 7.5, "HSE06, relaxed": 7.8}, "range_in_decades": 0.4, "H's_rate_over_D's": 1.1}}, "notes": ["At the saddle, in r²SCAN, the highest filled level lies over the conduction edge or within 0.3 eV of it, so in a larger cell the band may take its electrons.", "At the end, in r²SCAN, the highest filled level lies over the conduction edge or within 0.3 eV of it, so in a larger cell the band may take its electrons."]}, {"hop": "H moves among the metals", "saddles_on_the_way": 2, "H_moves_Å": [3.73], "film's_change": {"furthest_move": "O by 1.72 Å", "move_over_0.5_Å": "1 O and 1 In", "bonds_broken": "2 Zn–O", "bonds_made": "2 In–O"}, "saddle": {"its_unstable_mode_moves_most": "H", "hydrogen": [{"nearest_O_Å": 2.514, "its_metals": "Zn at 1.62 Å (3 O)", "Bader_charge_e": -0.4}], "atoms_within_3.5_Å_of_the_moving_H_xyz": "H 0.00 0.00 0.00; Zn -1.34 0.90 0.08; O -2.19 -0.70 1.00; O 2.32 1.08 0.47; O -0.11 1.47 -2.15; O 1.24 -1.39 -1.94; Zn 2.16 -0.61 1.50; Zn 1.07 -2.48 -0.40; In -0.38 -0.46 -2.72; In 1.21 2.42 -0.76; O -0.81 -2.79 0.17; O -0.67 2.86 0.25; Zn -2.36 -1.92 -0.61; In -1.06 -1.99 2.26; O 0.91 -1.45 2.80", "imaginary_wavenumber_cm⁻¹": 114}, "end": {"hydrogen_is": "H on metal", "hydrogen": [{"nearest_O_Å": 2.606, "its_metals": "Zn at 1.68 Å (3 O), In at 1.85 Å (4 O)", "Bader_charge_e": -0.45}]}, "end_over_the_start_eV": {"r²SCAN": 0.19, "HSE06": 0.22, "DD-PBE0": 0.22, "HISS": 0.19, "HSE06, relaxed": 0.23}, "barrier_eV": {"r²SCAN": 0.75, "HSE06": 0.79, "DD-PBE0": 0.79, "HISS": 0.77, "HSE06, relaxed": 0.8}, "barrier's_range_across_methods": {"eV": 0.05, "percent_of_their_mean": 7}, "zero-point_change_eV": 0.01, "other_saddles_that_slow_it": [{"over_r²SCAN's_highest_eV": {"r²SCAN": -0.16, "HSE06": -0.13, "DD-PBE0": -0.12, "HISS": -0.06}, "imaginary_wavenumber_cm⁻¹": 51, "zero-point_change_eV": -0.03, "prefactor_THz": {"100 °C": 8.7, "250 °C": 7.4, "400 °C": 6.8}}], "rates": {"100 °C": {"prefactor_THz": 8.7, "log10_of_the_rate_per_second": {"HSE06": 2.3, "DD-PBE0": 2.3, "HISS": 2.5, "HSE06, relaxed": 2.1}, "range_in_decades": 0.4, "H's_rate_over_D's": 1.1}, "250 °C": {"prefactor_THz": 9.6, "log10_of_the_rate_per_second": {"HSE06": 5.3, "DD-PBE0": 5.3, "HISS": 5.5, "HSE06, relaxed": 5.3}, "range_in_decades": 0.2, "H's_rate_over_D's": 1.1}, "400 °C": {"prefactor_THz": 10.0, "log10_of_the_rate_per_second": {"HSE06": 7.0, "DD-PBE0": 7.0, "HISS": 7.1, "HSE06, relaxed": 7.0}, "range_in_decades": 0.1, "H's_rate_over_D's": 1.1}}, "notes": ["At the saddle, in r²SCAN, the highest filled level lies over the conduction edge or within 0.3 eV of it, so in a larger cell the band may take its electrons.", "Its rates, and H's over D's (in r²SCAN), count the other saddle given too, while the barrier and the prefactor beside them are those of r²SCAN's highest alone. A height over it is from single points at both saddles, as the search left them, with spin tested only at a narrow gap. Relaxed HSE06 takes HSE06's."]}]}], "note_on_the_runs": "A run of rough relaxations has up to four, with the time of all and the steps of the longest.", "run_times": ["rough r²SCAN relaxations of a search, in our DFT code, 12 runs (163 atoms): 52 to 290 s each on 8 vCPUs (AMD EPYC, Intel Xeon).", "rough r²SCAN bands, with their saddles and descents, in our DFT code, 53 runs (163 atoms): 98 to 1,700 s each on 8 vCPUs (AMD EPYC, Intel Xeon).", "r²SCAN saddle search and single point, in our DFT code, 6 runs (163 atoms): 176 to 203 s each on 8 vCPUs (AMD EPYC).", "single points in HSE06, DD-PBE0, HISS, with the search for lower states, in our DFT code, 9 runs (163 atoms): 650 to 4,291 s each on 16 vCPUs (AMD EPYC, Intel Xeon).", "HSE06 saddle search and single point, in our DFT code, 5 runs (163 atoms): 736 to 2,306 s each on 16 vCPUs (AMD EPYC, Intel Xeon).", "r²SCAN relaxation and single point, in our DFT code, 5 runs (163 atoms): 144 to 169 s each on 8 vCPUs (AMD EPYC).", "HSE06 relaxation and single point, in our DFT code, 5 runs (163 atoms): 395 to 881 s each on 16 vCPUs (AMD EPYC, Intel Xeon).", "the whole cell's rough r²SCAN force constants, by finite differences, in our DFT code, 7 runs (163 atoms): 161 to 168 s each on one H200.", "single point with r²SCAN, then the RPA, in our DFT code, 4 runs (163 atoms): 86 to 115 s each on one H100.", "single points in HSE06, DD-PBE0, HISS, with the search for lower states, in our DFT code (163 atoms): 97 s on one H100.", "single points in r²SCAN, HSE06, DD-PBE0, HISS, with the search for lower states, in our DFT code, 4 runs (163 atoms): 42 to 123 s each on one H100."]}